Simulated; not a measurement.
{"formula": "Y2NiPt", "space_group": "Pmn2_1", "property": "electric field gradients and quadrupole couplings", "method": {"name": "r²SCAN", "program": "our DFT code", "known_error": "These runs use's own PAW data, which differ from the ground state's."}, "notes": ["The gradients are for atoms at rest. Vzz is the tensor's principal value of largest size. A coupling is the size of eQVzz/h, for the isotope's tabulated quadrupole moment Q (Stone, IAEA, INDC(NDS)-0833, 2021). A site's number counts its element's sites in the structure's order.", "Spin–orbit coupling is left out, which can move the gradients at and beside Pt. In our tests it moved some heavy elements' by next to nothing, and Bi's in Bi₂Se₃ by over half.", "We haven't compared a gradient at Pt with measurement, so the known error doesn't cover it."], "caution": "Some of these results are doubtful; see the notes after them.", "values": {"sites": {"Y1": {"Vzz_1e21_V_per_m2": -5.7, "asymmetry": 0.78}, "Y2": {"Vzz_1e21_V_per_m2": -3.52, "asymmetry": 0.25}, "Ni": {"Vzz_1e21_V_per_m2": 2.96, "asymmetry": 0.97, "isotope": "61Ni", "quadrupole_coupling_size_MHz": 11.6, "highest_NQR_line_MHz": 6.64}, "Pt": {"Vzz_1e21_V_per_m2": -17.2, "asymmetry": 0.99}}}, "structure": {"cell": {"a": 4.299, "b": 7.163, "c": 5.502}, "sites": [["Y", "2a", 0, 0.0691, 0], ["Y", "2a", 0, 0.5708, 0.2333], ["Ni", "2a", 0, 0.2096, 0.5013], ["Pt", "2a", 0, 0.7111, 0.7337]], "relaxed_in": "r²SCAN", "starting_structure": "a calculated one from the Open Quantum Materials Database"}, "ground_state": {"method": "r²SCAN", "program": "our DFT code", "energy_above_hull_meV_per_atom": 0, "magnetic_order": "none"}, "notes_on_the_results": {"notes": ["By Löwdin's projections in our DFT code, Pt's d orbitals hold 9.05 electrons, and dxy + dx²−y² − (dxz + dyz)/2 − dz² is +0.01, with z along the axis of Vzz. These counts move charge from anions to cations, so they compare only between sites with like neighbours, and to about 0.03 electron. A positive imbalance makes Vzz more positive, but uneven p orbitals, which aren't counted, often outweigh it.", "The gradient at Pt is what is left of large parts that cancel.", "The gradient at Ni is less sure than the known error says. In our repeats of gradients over 0.3 × 10²¹ V/m² that passed our other checks, our DFT code's and VASP's sizes differed by over a quarter at 17 of 48 sites of Ni, against 4% of the sites of most other elements.", "At Y1, Y2 and Ni, a coarser mesh of k-points may change the gradient by up to a quarter, or by 0.04 × 10²¹ V/m² where it is small.", "Where the asymmetry is near 1, Vzz's sign and axis say little."]}, "run_times": {"this_property": ["Our DFT code, r²SCAN single point with electric field gradients (8 atoms, 2,288 k-points): 1.7 min on 4 vCPUs (Intel Xeon).", "Our DFT code, r²SCAN single point with electric field gradients on a coarser k-mesh as a check (8 atoms, 1,134 k-points): 2.3 min on 4 vCPUs (Intel Xeon).", "Our DFT code, r²SCAN single point (8 atoms, 504 k-points): 53 s on 4 vCPUs (AMD EPYC).", "Together these used 20 vCPU-minutes."]}}